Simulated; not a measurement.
{"formula": "Zr3Ru2Pd", "space_group": "P4/mmm", "property": "electric field gradients and quadrupole couplings", "method": {"name": "r²SCAN", "program": "our DFT code", "known_error": "In our tests on 74 crystals, 83 quadrupole couplings of various elements lay typically 10% from the measured ones, and within 25% four times in five, though small ones can be far off."}, "notes": ["The gradients are for atoms at rest. Vzz is the tensor's principal value of largest size. A coupling is the size of eQVzz/h, for the isotope's tabulated quadrupole moment Q (Stone, IAEA, INDC(NDS)-0833, 2021). A site's number counts its element's sites in the structure's order.", "The gradient at Pd is what is left of large parts that cancel. In our repeats of gradients over 0.3 × 10²¹ V/m² that passed our other checks, our DFT code's and VASP's sizes differed by over a quarter at 3 of 36 sites of Pd and 12 of 55 of Pt."], "caution": "Some of these results are doubtful; see the notes after them.", "structure": {"cell": {"a": 3.232, "c": 10.199}, "sites": [["Zr", "1a", 0, 0, 0], ["Zr", "2g", 0, 0, 0.3233], ["Ru", "2h", 0.5, 0.5, 0.1628], ["Pd", "1d", 0.5, 0.5, 0.5]], "relaxed_in": "r²SCAN", "starting_structure": "a calculated one from the Alexandria database"}, "values": {"sites": {"Zr1": {"Vzz_1e21_V_per_m2": -1.25, "asymmetry": 0.0, "isotope": "91Zr", "quadrupole_coupling_size_MHz": 5.34, "highest_NQR_line_MHz": 1.6}, "Zr2": {"Vzz_1e21_V_per_m2": -0.86, "asymmetry": 0.0, "isotope": "91Zr", "quadrupole_coupling_size_MHz": 3.67, "highest_NQR_line_MHz": 1.1}, "Ru": {"Vzz_1e21_V_per_m2": 1.29, "asymmetry": 0.0, "isotope": "101Ru", "quadrupole_coupling_size_MHz": 14.3, "highest_NQR_line_MHz": 4.29}, "Pd": {"Vzz_1e21_V_per_m2": -1.49, "asymmetry": 0.0, "Vzz_axis": "along c", "isotope": "105Pd", "quadrupole_coupling_size_MHz": 23.8, "highest_NQR_line_MHz": 7.13}}}, "ground_state": {"method": "r²SCAN", "program": "our DFT code", "energy_above_hull_meV_per_atom": 43, "magnetic_order": "none"}, "notes_on_the_results": {"notes": ["By Löwdin's projections, Pd's d orbitals hold 9.26 electrons, and dxy + dx²−y² − (dxz + dyz)/2 − dz² is −0.02, with z along the axis of Vzz. These counts move charge from anions to cations, so they compare only between sites with like neighbours, and to about 0.03 electron. A positive imbalance makes Vzz more positive, but uneven p orbitals, which aren't counted, often outweigh it.", "At Zr1, Zr2 and Ru, a coarser mesh of k-points may change the gradient by up to a quarter, or by 0.04 × 10²¹ V/m² where it is small."]}, "run_times": {"this_property": ["Our DFT code, r²SCAN single point with electric field gradients (6 atoms, 3,888 k-points): 14 s on 16 vCPUs (Intel Xeon).", "Our DFT code, r²SCAN single point with electric field gradients (6 atoms, 1,800 k-points): 34 s on 4 vCPUs (Intel Xeon).", "Our DFT code, r²SCAN single point (6 atoms, 864 k-points): 25 s on 4 vCPUs (Intel Xeon).", "Together these used 7.7 vCPU-minutes."]}}